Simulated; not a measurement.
{"formula": "Y2PtSi2", "space_group": "C2/m", "property": "electric field gradients and quadrupole couplings", "method": {"name": "r²SCAN", "program": "dft", "known_error": "These runs use the DFT code's usual PAW data, as the ground state did."}, "notes": ["The gradients are for atoms at rest. Vzz is the tensor's principal value of largest size. A site's number counts its element's sites in the structure's order.", "Spin–orbit coupling is left out, which can move the gradients at and beside Pt. In our tests it moved some heavy elements' by next to nothing, and Bi's in Bi₂Se₃ by over half.", "We haven't compared a gradient at Pt with measurement, so the known error doesn't cover it.", "The gradients are those of the magnetic state, whose order, uneven filling of the orbitals or slight distortion can give a site a gradient or an asymmetry that the structure's symmetry forbids. Where it makes a site's atoms differ, the largest is given.", "The remaining notes are on the crystal's structure and ground state.", "r²SCAN can give a metal moments that are too large, or that the real one lacks, and can choose the wrong order."], "caution": "Some of these results are doubtful; see the notes after them.", "values": {"sites": {"Y1": {"Vzz_1e21_V_per_m2": -2.72, "asymmetry": 0.22}, "Y2": {"Vzz_1e21_V_per_m2": -2.46, "asymmetry": 0.26}, "Pt": {"Vzz_1e21_V_per_m2": 21.8, "asymmetry": 0.32, "Vzz_axis": "towards a neighbouring Si"}, "Si1": {"Vzz_1e21_V_per_m2": 3.53, "asymmetry": 0.5}, "Si2": {"Vzz_1e21_V_per_m2": 2.74, "asymmetry": 0.45}}}, "structure": {"cell": {"a": 10.365, "b": 4.277, "c": 10.233, "beta": 118.26}, "sites": [["Y", "4i", 0.0096, 0, 0.3259], ["Y", "4i", 0.1903, 0, 0.1064], ["Pt", "4i", 0.269, 0, 0.6562], ["Si", "4i", 0.3596, 0, 0.4434], ["Si", "4i", 0.4874, 0, 0.114]], "relaxed_in": "r²SCAN", "starting_structure": "a calculated one from the Open Quantum Materials Database"}, "ground_state": {"method": "r²SCAN", "program": "dft", "energy_above_hull_meV_per_atom": 15, "magnetic_order": "ferromagnetic", "kind_of_order_is_decided_in_this_method": false}, "notes_on_the_results": {"notes": ["By Löwdin's projections in the DFT code, Pt's d orbitals hold 8.95 electrons, and dxy + dx²−y² − (dxz + dyz)/2 − dz² is −0.05, with z along the axis of Vzz. These counts move charge from anions to cations, so they compare only between sites with like neighbours, and to about 0.03 electron. A positive imbalance makes Vzz more positive, but uneven p orbitals, which aren't counted, often outweigh it.", "The gradient at Pt is what is left of large parts that cancel.", "At Y1, Y2, Si1 and Si2, a coarser mesh of k-points may change the gradient by up to a quarter, or by 0.04 × 10²¹ V/m² where it is small."]}, "run_times": {"this_property": ["r²SCAN single point with electric field gradients (10 atoms, 2,304 k-points, spin-polarised): 1.7 min on 16 vCPUs (Intel Xeon).", "r²SCAN single point with electric field gradients on a coarser k-mesh as a check (10 atoms, 960 k-points, spin-polarised): 72 s on 16 vCPUs (Intel Xeon).", "r²SCAN single point (10 atoms, 480 k-points, spin-polarised): 51 s on 16 vCPUs (AMD EPYC).", "Together these used 60 vCPU-minutes."]}}